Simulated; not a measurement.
{"formula": "Mo2P3", "space_group": "P-6m2", "property": "Bader charges", "method": {"name": "r²SCAN, with Bader's analysis of the density", "program": "our DFT code", "known_error": "In our tests on over 100 crystals, our DFT code's and VASP's mean charges of an element differed by 0.01 e in the median, and by about 0.3 e at most, in perchlorates, where our DFT code's match a calculation with all the electrons."}, "notes": ["Sites are numbered by element in the order of the structure's list, and are given only where an element's atoms differ by 0.05 e or more.", "A Bader charge is not an oxidation state: in a salt it's usually smaller, and in an alloy it also counts how the atoms share the space.", "Our own script averages the atoms' charges, and gives any maximum of the density on a bond between two like atoms of a non-metal or metalloid to those atoms.", "Electrons between the atoms, as in an electride, count as an atom's unless the density has a maximum there."], "caution": "The crystal's structure or ground state is in some doubt; see the notes after the results.", "structure": {"cell": {"a": 3.313, "c": 8.195}, "sites": [["Mo", "2g", 0, 0, 0.1901], ["P", "1c", "1/3", "2/3", 0], ["P", "2h", "1/3", "2/3", 0.3675]], "relaxed_in": "r²SCAN", "starting_structure": "a calculated one from the Open Quantum Materials Database"}, "values": {"mean_charges_e": {"Mo": 0.87, "P": -0.58}, "charges_of_unlike_sites_e": {"P1": -0.87, "P2": -0.43}, "mean_basin_volumes_Å3": {"Mo": 13.7, "P": 16.9}}, "ground_state": {"method": "r²SCAN", "program": "our DFT code", "energy_above_hull_meV_per_atom": 10, "magnetic_order": "none"}, "notes_on_the_results": {"notes": ["The remaining notes are on the crystal's structure and ground state.", "Learned potentials relaxed some other structures of this formula and put them higher, and DFT didn't calculate them, so one may still be lower."]}, "run_times": {"this_property": ["Our DFT code, r²SCAN single point with Bader charges (5 atoms, 1,350 k-points): 16 s on 4 vCPUs (AMD EPYC)."]}}